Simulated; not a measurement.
{"formula": "Rb2Mg3Br8", "space_group": "C2/m", "property": "orbital make-up of the electronic states", "method": {"name": "r²SCAN+rVV10, with Löwdin's projections of the states", "program": "our DFT code", "known_error": "In our tests on 61 crystals, our DFT code and VASP agreed within 0.05 eV on a centre and 1 point on a share nine times in ten, but another choice of orbitals often changes a share by 10 to 60% of itself, and typically moves a centre by 0.1 eV, or by 0.3 for an early metal's d and 0.7 for a metal's p."}, "notes": ["Our DFT code projects the states on free atoms' orbitals, made orthogonal by Löwdin's method, and our own script averages over energy, so counts and shares are approximate.", "A shell's centre is the mean energy of the middle 80% of its filled states, over all its element's atoms, and its marks are the means around their 10% and 90% points. Its count includes its share of the bonds, so a formally empty shell has one too.", "Energies are from the valence-band top, and states are counted down to −17 eV. A shell may have gaps between its marks, so its centre is a mean and needn't be a level. Weight in a distant band can pull a mark far out, and the centre too.", "The shares of the highest filled and the lowest empty state are means over any states that are degenerate with them. Those within 0.3 eV can differ, since a flatter band nearby can outweigh that state.", "These states are calculated without spin–orbit coupling, which would split Br 4p and Rb 4p.", "The remaining notes are on the crystal's structure and ground state.", "The gap of a halide in r²SCAN+rVV10 is typically 25 to 35% too narrow, by our tests."], "caution": "Some of these results are doubtful; see the notes after them.", "structure": {"cell": {"a": 16.316, "b": 7.903, "c": 6.853, "beta": 107.03}, "sites": [["Rb", "4i", 0.2598, 0, 0.8306], ["Mg", "2a", 0, 0, 0], ["Mg", "4h", 0, 0.2608, 0.5], ["Br", "4i", 0.0954, 0, 0.3964], ["Br", "4i", 0.3962, 0, 0.5538], ["Br", "8j", 0.0925, 0.2362, 0.8896]], "relaxed_in": "r²SCAN+rVV10", "starting_structure": "a calculated one from the Alexandria database"}, "values": {"filled_shells": {"Rb 4p": {"electrons_per_atom": 6.0, "centre_eV": -9.18, "lower_mark_eV": -9.2, "upper_mark_eV": -9.1}, "Br 4p": {"electrons_per_atom": 5.7, "centre_eV": -1.31, "lower_mark_eV": -2.8, "upper_mark_eV": -0.3}}, "shares_within_0.3_eV_of_the_valence_band_top_percent": {"Br 4p": 99, "the rest": 1}, "shares_within_0.3_eV_of_the_conduction_band_bottom_percent": {"Br 4p": 4, "the rest": 96}, "shares_of_the_highest_filled_state_percent": {"Br 4p": 99, "the rest": 1}, "shares_of_the_lowest_empty_state_percent": {"Br 4p": 2, "the rest": 98}}, "ground_state": {"method": "r²SCAN+rVV10", "program": "our DFT code", "energy_above_hull_meV_per_atom": 37, "magnetic_order": "none"}, "notes_on_the_results": {"notes": ["The highest energy at which Rb 4p holds most of the states is −9.06 eV, and the next band begins 5.70 eV above that.", "The rest of the states lies in shells that aren't named, such as most elements' outer s, or in no orbital, as between the atoms. At the conduction-band bottom it is so large that the named shells are a poor description. Most metals' empty p shells aren't projected on, so their neighbours' counts and shares take in part of that weight."]}, "run_times": {"this_property": ["Our DFT code, r²SCAN+rVV10 single point with density of states (13 atoms, 4×4×4 k-mesh, 576-point k-mesh for the density of states): 46 s on 16 vCPUs (Intel Xeon)."]}}